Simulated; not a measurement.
{"formula": "Na4GaIr3S8", "space_group": "R-3m", "property": "relaxed structure and formation energy", "method": {"name": "r²SCAN", "program": "dft", "known_error": "On compounds other than oxides and halides in our tests, it missed measured formation enthalpies by 0.06 eV per atom and volumes by 1.6% on average. Its competing phases and elements may have used any of our builds. Put on one zero, their energies agreed within 0.13 meV per atom in nine of ten, but about one magnetic run in fifty ended in another state."}, "notes": ["A learned potential took the relaxation's first steps, and DFT finished it. No distortion of lower symmetry was looked for, except any that an order of spins or orbitals brings, so the crystal may be unstable against one.", "The values with spin–orbit coupling rest on a further run, with no atom moved. All the others leave it out.", "The hull is built from a list of measured and predicted phases of these elements, in the same method. Most of those were relaxed by a learned potential and then loosely by DFT, which in a few left the potential's cell as it was.", "In our tests the cohesive energies of 22 transition metals missed by 0.4 eV per atom on average, and a compound carries its elements' errors in proportion.", "A label such as Na1 counts that element's sites, in the structure's order.", "Our list of phases has no other structure of this formula, so none was compared.", "The gap in r²SCAN is typically 20 to 30% too narrow, by our tests."], "caution": "Some of these results are doubtful; see the notes after them.", "values": {"formation_energy_eV_per_atom": -0.909, "energy_above_hull_meV_per_atom": 23, "cohesive_energy_eV_per_atom": 4.17, "band_gap_eV": 1.43, "density_g_per_cm3": 5.75, "volume_Å3_per_atom": 17.96, "magnetic_order": "none", "formation_energy_with_spin_orbit_eV_per_atom": -0.911, "band_gap_with_spin_orbit_eV": 1.43, "dimensions_of_bonding": 3, "is_polar": false, "nearest_neighbours_Å": {"Ir–S": 2.4, "Ga–S": 2.48, "Na–S": 2.8}, "neighbours": {"Na1": "6 S at 2.80 Å [NaS₆ octahedron, angles 78 to 102°]", "Na2": "6 S (4 at 2.87 and 2 at 2.88 Å) [NaS₆ octahedron, angles 78 to 102°]", "Ga": "6 S at 2.48 Å [GaS₆ octahedron, angles 82 to 98°]", "Ir": "6 S at 2.40 Å [IrS₆ octahedron, angles 82 to 98°]", "S1": "3 Ir at 2.40 Å and 3 Na at 2.88 Å", "S2": "2 Ir at 2.40 Å, 1 Ga at 2.48 Å and 3 Na (1 at 2.80 and 2 at 2.87 Å)"}, "shortest_distances_of_other_pairs_Å": {"Na–Na": 3.63, "Ga–Ir": 3.63, "Ir–Ir": 3.63, "Na–Ga": 3.78, "Na–Ir": 3.78}, "lowest_mixture_of_other_formulas": [{"formula": "NaIrS2", "space_group": "P-3m1", "share_of_atoms": 0.75, "formation_energy_eV_per_atom": -0.864, "structure_is_from": "OQMD"}, {"formula": "NaGaS2", "space_group": "I-42d", "share_of_atoms": 0.25, "formation_energy_eV_per_atom": -1.134, "structure_is_by_analogy": true}], "energy_above_that_mixture_meV_per_atom": 23}, "structure": {"cell": {"a": 7.262, "c": 18.872}, "sites": [["Na", "3a", 0, 0, 0], ["Na", "9e", 0.5, 0, 0], ["Ga", "3b", 0, 0, 0.5], ["Ir", "9d", 0.5, 0, 0.5], ["S", "6c", 0, 0, 0.2288], ["S", "18h", 0.1621, 0.8379, 0.1019]], "relaxed_in": "r²SCAN", "before_relaxation": {"source": "a calculated one from the Alexandria database", "space_group": "R-3m", "cell": {"a": 7.33, "c": 19.004}, "sites": [["Na", "3a", 0, 0, 0], ["Na", "9e", 0.5, 0, 0], ["Ga", "3b", 0, 0, 0.5], ["Ir", "9d", 0.5, 0, 0.5], ["S", "6c", 0, 0, 0.2276], ["S", "18h", 0.1613, 0.8387, 0.1026]]}}, "notes_on_the_results": {"notes": ["Through its 6 S, Na1 shares edges with 6 Na and 6 Ir, and corners with 6 Ga. Through its 6 S, Na2 shares edges with 6 Na, 2 Ga and 4 Ir, and corners with 6 Ir. Through its 6 S, Ga shares edges with 6 Na and 6 Ir, and corners with 6 Na. Through its 6 S, Ir shares edges with 6 Na, 2 Ga and 4 Ir, and corners with 6 Na.", "The formation energy is relative to bcc Na, α-Ga, fcc Ir and orthorhombic S₈.", "No moments survive from a start with parallel spins.", "Whether the band gap is direct is left open, since the calculated cell is nearly 4 copies of a smaller one, whose bands it folds together."]}, "run_times": {"relaxation_and_ground_state": ["The learned potential PET-MAD, first guess at the structure, which DFT may not use (16 atoms): 15 s on 4 vCPUs (AMD EPYC).", "r²SCAN single point, 3 runs (16 atoms): from 9 s (3×3×3 k-mesh) to 21 s (50 k-points, spin-polarised) on 4 vCPUs (Intel Xeon), summing to 48 s.", "r²SCAN relaxation (16 atoms, 50 k-points, 4 steps): 19 s on 4 vCPUs (Intel Xeon).", "r²SCAN single point with band energies, 2 runs (16 atoms, 50 k-points): 12 s (bands at 5 k-points) and 22 s (bands at 34 k-points) on 4 vCPUs (Intel Xeon).", "r²SCAN+SOC single point with band energies (16 atoms, 3×3×3 k-mesh, bands at 8 k-points): 12 s on 16 vCPUs (Intel Xeon).", "Together these used 11 vCPU-minutes."]}}